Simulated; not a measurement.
{"formula": "Pr2ZnMnO6", "space_group": "C2/m", "property": "orbital make-up of the electronic states", "method": {"name": "r²SCAN+U (U = 1.7 eV on Mn), with Löwdin's projections of the states", "program": "our DFT code", "known_error": "In our tests on eleven compounds of Cr to Ni, VASP's U, which acts on other orbitals than our DFT code's, gave the d states 1 to 9 points more of the valence edge, in one made the lowest empty state another band's, and moved the d states' centre up by up to 0.4 eV and the anion's p down by up to 0.6 in the five where those were compared, while another choice of orbitals often changes a share by 10 to 60% of itself."}, "notes": ["Our DFT code projects the states on free atoms' orbitals, made orthogonal by Löwdin's method, and our own script averages over energy, so counts and shares are approximate.", "A shell's centre is the mean energy of the middle 80% of its filled states, over all its element's atoms, and its marks are the means around their 10% and 90% points. Its count includes its share of the bonds, so a formally empty shell has one too.", "What a shell has below the lowest energy that is counted, as in the 2s bands of N, O and F, is left out, so its count can be short.", "In our tests against measurement (in arXiv:1505.05245 and arXiv:2007.11150), r²SCAN put the d states of Zn and Cd 1.6 to 3.2 eV too high.", "Energies are from the valence-band top, and states are counted down to −12 eV, or −17 for Zn 3d. A shell may have gaps between its marks, so its centre is a mean and needn't be a level. Weight in a distant band can pull a mark far out, and the centre too.", "The U lowers the filled states of the shell that it acts on and raises the empty ones, so these figures depend on its size.", "The shares of the highest filled and the lowest empty state are means over any states that are degenerate with them. Those within 0.3 eV can differ, since a flatter band nearby can outweigh that state.", "The rest of the states lies in shells that aren't named, such as most elements' outer s, or in no orbital, as between the atoms. Most metals' empty p shells aren't projected on, so their neighbours' counts and shares take in part of that weight.", "The d shell of Pr is wide enough to take in part of the neighbours' states, so its weight in the filled states can be too high.", "The remaining notes are on the crystal's structure and ground state.", "Pr is calculated as trivalent, with its 4f electrons held in the core, so their moment and levels are left out. Its PAW file is pslibrary's, regenerated with an added f projector that was set by agreement with VASP.", "Pr's filled 4f level can really lie above the anions' bands, and narrow the gap greatly.", "In our tests on oxides, the gap in r²SCAN with a U missed measured ones by 0.5 eV on average, and was about as often too wide as too narrow.", "r²SCAN+U can choose the wrong magnetic order, or give one to a crystal that really has none."], "structure": {"cell": {"a": 9.484, "b": 5.423, "c": 5.542, "beta": 125.13}, "sites": [["Pr", "4i", 0.2493, 0, 0.7403], ["Zn", "2a", 0, 0, 0], ["Mn", "2d", 0, 0.5, 0.5], ["O", "4i", 0.2615, 0, 0.1811], ["O", "8j", 0.0453, 0.2569, 0.307]], "relaxed_in": "r²SCAN+U (U = 1.7 eV on Mn)", "starting_structure": "a calculated one from the Open Quantum Materials Database"}, "values": {"filled_shells": {"Pr 5d": {"electrons_per_atom": 1.2, "centre_eV": -2.79, "lower_mark_eV": -5.1, "upper_mark_eV": -1.0}, "Zn 3d": {"electrons_per_atom": 9.9, "centre_eV": -4.49, "lower_mark_eV": -5.5, "upper_mark_eV": -1.8}, "Mn 3d": {"electrons_per_atom": 4.8, "centre_eV": -3.69, "lower_mark_eV": -5.5, "upper_mark_eV": -1.0}, "O 2p": {"electrons_per_atom": 5.0, "centre_eV": -2.37, "lower_mark_eV": -5.1, "upper_mark_eV": -0.6}}, "shares_within_0.3_eV_of_the_valence_band_top_percent": {"O 2p": 82, "Zn 3d": 12, "Mn 3d": 1, "Pr 5d": 1, "the rest": 2}, "shares_within_0.3_eV_of_the_conduction_band_bottom_percent": {"Mn 3d": 52, "O 2p": 32, "Pr 5d": 2, "Zn 3d": 1, "the rest": 13}, "shares_of_the_highest_filled_state_percent": {"O 2p": 83, "Zn 3d": 15, "the rest": 1}, "shares_of_the_lowest_empty_state_percent": {"Mn 3d": 55, "O 2p": 25, "Pr 5d": 3, "the rest": 16}}, "ground_state": {"method": "r²SCAN+U", "program": "our DFT code", "energy_above_hull_meV_per_atom": 0, "magnetic_order_without_4f_moments": "antiferromagnetic"}, "run_times": {"this_property": ["Our DFT code, r²SCAN+U single point with density of states (20 atoms, 108 k-points, 1,008-point k-mesh for the density of states, spin-polarised): 65 s on 16 vCPUs (AMD EPYC)."]}}